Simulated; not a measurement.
{"formula": "Y4Ga2O9", "space_group": "P2_1/c", "property": "point defect", "of": {"defect": "Ga vacancy", "site": ["Ga", "4e", 0.0851, 0.6729, 0.3914]}, "method": {"name": "HSE06 supercell at one k-point, with the atoms held where r²SCAN left them after a search in PBEsol, and corrected for its size", "program": "VASP 6.6.1, with our DFT code for the band gap and the permittivities, and pydefect 0.10.1 for the correction"}, "notes": ["At a charge of −1 or above, the vacancy's holes can bond the anions around it in many ways. So further starting structures brought those anions together, or moved one towards the empty site. The most promising new structures, if any, were also relaxed in r²SCAN, and count where it finds them clearly lower. A still lower one isn't ruled out.", "Only the nearest neighbours are listed, so longer bonds may be left out.", "The remaining notes are on the crystal's structure and ground state.", "The gap in r²SCAN is typically 20 to 30% too narrow, by our tests."], "caution": "Some of these results are doubtful; see the notes after them.", "values": {"host_band_gap_eV": 5.34, "stable_charges": [3, 1, 0, -1, -3], "further_charges_may_be_stable": true, "transition_levels": [{"charges": "+3/+1", "above_valence_band_eV": 1.01, "below_conduction_band_eV": 4.33}, {"charges": "+1/0", "above_valence_band_eV": 1.86, "below_conduction_band_eV": 3.48}, {"charges": "0/-1", "above_valence_band_eV": 1.89, "below_conduction_band_eV": 3.45}, {"charges": "-1/-3", "above_valence_band_eV": 2.48, "below_conduction_band_eV": 2.85}]}, "structure": {"cell": {"a": 7.359, "b": 10.535, "c": 11.307, "beta": 107.87}, "sites": [["Y", "4e", 0.0841, 0.115, 0.4095], ["Y", "4e", 0.236, 0.6183, 0.7201], ["Y", "4e", 0.2741, 0.1001, 0.7995], ["Y", "4e", 0.4079, 0.6309, 0.058], ["Ga", "4e", 0.0851, 0.6729, 0.3914], ["Ga", "4e", 0.4463, 0.1678, 0.1209], ["O", "4e", 0.0251, 0.5149, 0.3266], ["O", "4e", 0.0351, 0.2345, 0.7478], ["O", "4e", 0.1179, 0.7393, 0.5455], ["O", "4e", 0.1882, 0.0058, 0.6052], ["O", "4e", 0.3136, 0.2356, 0.9719], ["O", "4e", 0.3213, 0.7315, 0.387], ["O", "4e", 0.3342, 0.0009, 0.3915], ["O", "4e", 0.4333, -0.0018, 0.141], ["O", "4e", 0.4783, 0.2467, 0.7688]], "relaxed_in": "r²SCAN", "starting_structure": "a calculated one from the Materials Project"}, "ground_state": {"method": "r²SCAN", "program": "our DFT code", "energy_above_hull_meV_per_atom": 29, "magnetic_order": "none"}, "notes_on_the_results": {"notes": ["Charges from +3 to −3 were calculated, in a supercell of 120 atoms whose images lie 11.4 Å apart. There, at one mean-value k-point, away from Γ, VASP relaxed 56 defect structures with PBEsol, and then, with r²SCAN, the best at each charge that the defect held. A relaxation stops, often at its first step in the second functional, once it is predicted to gain under 4 meV more in the first or 8 meV in the second, and that gain is counted. One that runs out of steps may have up to 50 meV left. The size correction (after Kumagai and Oba) uses a static permittivity of 12.8 to 14.7 by axis. Of two sites it is on the one that is lowest at a charge of −3, by 0.73 eV in PBEsol. Its other charges were started only there, and on another site its levels may differ.", "VASP then ran HSE06 on seven of the defect's structures and on the perfect cell, with the atoms held. Those are the states that were stable in r²SCAN or might become so, and the hybrid hasn't tested any other charge. The valence-band top is the perfect cell's highest level, moved by r²SCAN's step from its k-point to the true top, and the gap of 5.3 eV is HSE06's by our DFT code.", "As the Fermi level rises through the gap, the defect's charge goes from +3 to +1, then 0, then −1, then −3. (+3/+1) lies 1.01 eV above the valence-band top and 4.33 eV below the conduction-band bottom. It takes more than one electron at once (negative U), and there the charge +2 lies 0.19 eV higher. (+1/0) lies 1.86 eV above the valence-band top and 3.48 eV below the conduction-band bottom. (0/−1) lies 1.89 eV above the valence-band top and 3.45 eV below the conduction-band bottom. (−1/−3) lies 2.48 eV above the valence-band top and 2.85 eV below the conduction-band bottom. It takes more than one electron at once, but there the charge −2 lies 0.06 eV higher, so near that a negative U isn't shown.", "Counting from the valence-band top, the study from r²SCAN's energies, in the same gap, has (+3/+2) at 0.91 eV; (+2/+1) at 0.95 eV; (+1/0) at 1.66 eV; (0/−1) at 1.96 eV; (−1/−2) at 2.28 eV; (−2/−3) at 2.52 eV.", "At a charge of −3, its 4 nearest O (at first 1.82 to 1.86 Å away) move by 0.1 to 0.4 Å outwards. At a charge of −1, its 4 nearest O (at first 1.82 to 1.86 Å away) move by up to 0.4 Å outwards and 0.3 Å inwards, and two O have formed a bond of 1.50 Å. At a charge of 0, with one unpaired electron and 60% of the atoms' spin on one O, one O atom nearby moves 1.1 Å towards the site, and then has 1 O at 1.40 Å. At a charge of +1, one O atom nearby moves 1.4 Å towards the site, and then has 2 O at 1.45 to 1.48 Å, while one other O atom moves 1.0 Å. At a charge of +3, one O atom nearby moves 1.2 Å towards the site, and then has 2 O at 1.43 to 1.49 Å, while one other O atom moves 1.2 Å towards the site, and 4 atoms have between them formed 3 O–O bonds of 1.43 to 1.49 Å.", "At a charge of 0, HSE06 leaves a force of 1.5 eV/Å, net of any in the perfect cell, on an atom, so that state might gain up to some tenths of an eV by relaxing.", "The study in r²SCAN has these doubts, which the hybrid hasn't tested. With the Fermi level at the conduction-band bottom, Y on Ga's site and a distant vacancy of Y together cost 1.4 eV less, so there this vacancy may turn into such a pair.", "The charge 0 is stable by only 0.01 eV, which is within this method's error, so it may not be stable at all. In the study in r²SCAN, the last hole at a charge of +3 is bound hardly more deeply, if at all, than one that traps itself in the perfect crystal, which gains 0.83 eV with its self-interaction avoided. So it may belong or pass to the host, and that charge may not be stable. HSE06 often makes so wide a gap too narrow, by a few tenths of an eV or, in the widest, by over 2 eV, so levels may lie further from one edge or both than is given, and one just inside the true gap may be missed."], "on_the_method": {"known_error": "This sort of defect wasn't checked systematically, but donors' levels deeper than 0.1 eV were 0.3 eV from measured ones on average, and anion vacancies' 0.5 eV."}}, "run_times": {"this_property": ["Our DFT code, r²SCAN single point (60 atoms, 12 k-points): 13 s on 16 vCPUs (Intel Xeon).", "Our DFT code, HSE06 single point with band energies (60 atoms, 6 k-points, bands at 1 k-point): 2.7 min on 32 vCPUs (Intel Xeon).", "Our DFT code, r²SCAN single point with band energies (60 atoms, 24 k-points, bands at 4 k-points): 22 s on 16 vCPUs (Intel Xeon).", "Our DFT code, r²SCAN DFPT Γ-point phonons, permittivity and Born charges with their ground state (60 atoms, 12 k-points, further k-points of its own for the field's response): 8.4 min on 16 vCPUs (Intel Xeon).", "pydefect, finite-size charge corrections, 66 runs: 2 to 4 s each on 4 vCPUs, summing to 2.7 min.", "Its runs, timed or not, include those on the perfect crystal, and the semilocal search for the defect's structures."]}}